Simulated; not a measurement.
{"formula": "C15H15NSe2", "space_group": "P-1", "property": "doping limits", "method": {"name": "r²SCAN+rVV10 supercells of the charged native defects, at one k-point, corrected for their size, and set against HSE06's band edges", "program": "VASP 6.6.1, with our DFT code for the band edges and the permittivity, and pydefect 0.10.1 for the correction", "known_error": "Where two crystals' limits differed by 0.75 eV or more, the one with the lower value had reached the higher measured carrier density in 26 of 26 p-type pairs, mostly against three oxides, and 36 of 47 n-type ones, and in wide gaps the limits can be too hopeful by 0.7 eV or more."}, "notes": ["A limit is the Fermi level at which the first of these native defects costs nothing, and says nothing of whether a dopant dissolves or is shallow.", "The remaining notes are on the crystal's structure and ground state.", "In a crystal of molecules, the gap in r²SCAN+rVV10 was typically 35 to 45% narrower than by G₀W₀ in our tests."], "caution": "Some of these results are doubtful; see the notes after them.", "structure": {"cell": {"a": 8.255, "b": 8.909, "c": 9.431, "alpha": 100.81, "beta": 90.06, "gamma": 107.46}, "sites": [["C", "2i", 0.0309, 0.3075, 0.1074], ["C", "2i", 0.037, 0.25, 0.683], ["C", "2i", 0.1251, 0.7986, 0.4089], ["C", "2i", 0.1217, 0.14, 0.6998], ["C", "2i", 0.16, 0.2612, 0.1856], ["C", "2i", 0.1851, 0.4888, 0.3989], ["C", "2i", 0.2065, 0.1264, 0.1227], ["C", "2i", 0.2355, 0.349, 0.3225], ["C", "2i", 0.2478, 0.4597, 0.8199], ["C", "2i", 0.2799, 0.1973, 0.7749], ["C", "2i", 0.3037, 0.6325, 0.8963], ["C", "2i", 0.3242, 0.0767, 0.1917], ["C", "2i", 0.3453, 0.3595, 0.835], ["C", "2i", 0.3536, 0.2973, 0.3908], ["C", "2i", 0.398, 0.1625, 0.327], ["H", "2i", 0.0192, 0.2553, -0.0078], ["H", "2i", 0.05, 0.4705, 0.3788], ["H", "2i", 0.0568, 0.4372, 0.125], ["H", "2i", 0.0652, 0.0135, 0.6542], ["H", "2i", 0.1007, 0.7665, 0.5151], ["H", "2i", 0.1502, 0.0595, 0.0168], ["H", "2i", 0.1884, 0.9273, 0.4253], ["H", "2i", 0.2186, 0.5144, 0.5146], ["H", "2i", 0.2734, 0.6415, 1.0102], ["H", "2i", 0.3509, 0.1156, 0.7876], ["H", "2i", 0.3574, 0.9716, 0.1389], ["H", "2i", 0.4093, 0.3623, 0.4975], ["H", "2i", 0.4408, 0.6867, 0.8935], ["H", "2i", 0.469, 0.4074, 0.8931], ["H", "2i", 0.4893, 0.1259, 0.3842], ["N", "2i", 0.0992, 0.4052, 0.7436], ["Se", "2i", 0.1986, 0.7715, 0.8175], ["Se", "2i", 0.2927, 0.6931, 0.331]], "relaxed_in": "r²SCAN+rVV10", "starting_structure": "a measured one from the Crystallography Open Database"}, "values": {"host_band_gap_eV": 3.8, "p_type_limit_above_valence_band_eV": 1.06, "n_type_limit_below_conduction_band_eV": 1.24, "growth_for_these_limits": "the only one that competing phases leave"}, "ground_state": {"method": "r²SCAN+rVV10", "program": "our DFT code", "energy_above_hull_meV_per_atom": 176, "magnetic_order": "none"}, "notes_on_the_results": {"notes": ["The limits are from vacancies of C, H, N and Se; interstitial C, H, N and Se; the antisites C on H, C on N, C on Se, H on C, H on N, H on Se, N on C, N on H, N on Se, Se on C, Se on H and Se on N. Of the sites of C and H, only three each were calculated. Net charges are in brackets, with any spin. The elements' usual charges are no guide here, so each is taken with its electrons paired at growing charges of both signs, up to one that is too great for it, and beyond 4 only as far as its ions' full charges lead. Unpaired electrons are tried where one of those states has a level for them. A listed state needn't be the defect's stable one anywhere in the gap, and at a high charge may include carriers that the host traps beside it. A defect that rebuilds its bonds in a way that wasn't calculated may cost less, which would make a limit too hopeful. The supercell has 132 atoms, and its images lie 10.2 Å apart. There, at one mean-value k-point, away from Γ, VASP relaxed 369 defect structures with PBEsol, and then, with r²SCAN+rVV10, each defect's best at each charge that it held. A relaxation stops, often at its first step in the second functional, once it is predicted to gain under 4 meV more in the first or 8 meV in the second, and that gain is counted. One that runs out of steps may have up to 50 meV left. The size correction (after Kumagai and Oba) uses a static permittivity of 2.8 to 3.9 by axis.", "Aligned by the mean electrostatic potential, HSE06's valence-band top lies 0.46 eV below r²SCAN+rVV10's, and its conduction-band bottom 0.43 eV above r²SCAN+rVV10's, whose gap is 2.92 eV with the supercell's settings. The chemical potentials are bounded by the crystal's competing phases, calculated in our DFT code with r²SCAN+rVV10 at 0 K, and by H₂ and N₂ at 1000 K and 1 bar, with free energies from CODATA and the NIST-JANAF tables. Any lower form of its own formula is ignored. These energies put the crystal 176 meV per atom above its competing phases of other formulas, so it is taken as level with them, which narrows the chemical potentials' range or fixes them. No growth is in equilibrium with so unstable a crystal. Its own atoms' chemical potentials are on average 0.18 eV higher than those that are used, and one element's may be many times that, which could shift a limit either way.", "p-type limit: 1.06 eV, counted from the valence-band top into the gap. With the Fermi level there, H on C (+) costs nothing. This is with chemical potentials, counted from the elements at 0 K, of 0.00 eV for C, −0.32 eV for H, −0.49 eV for N and −0.12 eV for Se, in equilibrium with elemental C, solid CH₄ from the Materials Project, solid NH₃ from the Materials Project and solid (NH₄)₂Se₅ (structure by analogy). By these energies the crystal can't form from H₂ and N₂ at 1000 K and 1 bar (−0.71 eV for H and −1.03 eV for N).", "In that growth, with the Fermi level at the valence-band top, the formation energies, in the order in which the donors would pin it, are −1.06 eV for H on C (+), −0.89 eV for interstitial H (+), −0.55 eV for N on C (+), 0.63 eV for Se on C (2+), 0.33 eV for Se on C (+, spin 1/2), 0.47 eV for Se on H (+), 0.93 eV for C on N (+), 1.02 eV for the H vacancy (+), 2.15 eV for interstitial C (2+), 1.18 eV for H on Se (+), 1.60 eV for Se on N (+), 1.60 eV for interstitial C (+, spin 1/2), 1.67 eV for C on Se (+, spin 1/2), 1.72 eV for N on H (+, spin 1/2), 1.85 eV for C on H (+), 1.94 eV for the N vacancy (+), 2.56 eV for interstitial N (+), 5.82 eV for interstitial Se (2+) and 4.93 eV for interstitial Se (+, spin 1/2). Where a defect costs more at a greater charge, by these energies it never takes that charge with the Fermi level in the gap. For the C vacancy (2+), a lower form of the H vacancy (+), the Se vacancy (2+), a lower form of interstitial N (+), a lower form of interstitial Se (2+), H on C (3+), a lower form of H on Se (+), N on Se (+) and a lower form of Se on C (2+) there is only a rough estimate from PBEsol, by which each would pin the Fermi level later. H on C (+) has 1 C at 1.09 Å, where C had 2 H at 1.09 Å (of which 2 H are now 2.36 to 2.58 Å away), and lies 0.8 Å off the site, and 2 H atoms have moved 1.3 to 1.5 Å off their sites.", "n-type limit: 1.24 eV, counted from the conduction-band bottom into the gap. With the Fermi level there, N on C (−) costs nothing. This is in the same growth.", "In that growth, with the Fermi level at the conduction-band bottom, the formation energies, in the order in which the acceptors would pin it, are −1.24 eV for N on C (−), −0.44 eV for H on Se (−), −0.34 eV for H on C (−), −0.17 eV for Se on H (−), 0.03 eV for the N vacancy (−), 0.57 eV for the Se vacancy (2−), 0.46 eV for interstitial H (−), 0.59 eV for the H vacancy (−), 1.23 eV for interstitial Se (2−), 0.62 eV for the Se vacancy (−, spin 1/2), 1.71 eV for H on N (2−), 1.74 eV for interstitial C (2−), 0.92 eV for Se on N (−), 0.97 eV for N on Se (−), 1.01 eV for interstitial Se (−, spin 1/2), 2.12 eV for the C vacancy (2−), 1.10 eV for C on N (−), 2.23 eV for N on H (2−), 4.26 eV for Se on C (3−, spin 1/2), 1.44 eV for H on N (−, spin 1/2), 5.77 eV for Se on C (4−), 1.63 eV for interstitial C (−, spin 1/2), 1.79 eV for the C vacancy (−, spin 1/2), 2.26 eV for interstitial N (−), 4.61 eV for C on Se (2−), 2.54 eV for C on Se (−, spin 1/2) and 2.93 eV for C on H (−). Where a defect costs more at a greater charge, by these energies it never takes that charge with the Fermi level in the gap. For a lower form of the C vacancy (2−), the C vacancy (4−), the N vacancy (3−), interstitial C (4−), C on H (3−), H on C (3−), N on H (4−), N on H (−), Se on C (2−) and Se on N (3−) there is only a rough estimate from PBEsol, by which each would pin the Fermi level later. N on C (−) has 2 H at 1.02 Å, where C had 2 H at 1.09 Å, and lies 0.7 Å off the site.", "HSE06 often falls short in a gap this wide. DD-RSH-CAM, a hybrid whose exact exchange follows the crystal's screening in r²SCAN, puts the band edges 5.3 eV apart, by our DFT code and without spin–orbit coupling. With its edges in place of HSE06's, the same defects would give a p-type limit of 1.88 eV and an n-type limit of 1.95 eV. In our tests on four oxides and nitrides, published n-type limits lay within about 0.2 eV of DD-RSH-CAM's, and three p-type ones between the two hybrids'.", "The C vacancy (4+), the C vacancy (3+), the H vacancy (3+), the H vacancy (2+), the N vacancy (3+), the N vacancy (2+), the Se vacancy (4+), interstitial C (4+), interstitial C (3+), interstitial H (3+), interstitial H (2+), interstitial N (3+), interstitial N (2+), interstitial Se (4+), interstitial Se (3+), C on H (3+), C on H (2+), C on N (3+), C on N (2+), C on Se (2+), H on C (5+), H on C (4+), H on N (2+), H on N (+), H on Se (3+), H on Se (2+), N on C (3+), N on C (2+), N on H (2+), N on Se (3+), N on Se (2+), Se on C (4+), Se on C (3+), Se on H (3+), Se on H (2+), Se on N (3+) and Se on N (2+) are left out, since each doesn't hold that charge here, and takes electrons from the valence band or from distant atoms. The H vacancy (3−), the H vacancy (2−), the Se vacancy (4−), interstitial H (3−), interstitial H (2−), interstitial N (3−), interstitial N (2−), interstitial Se (4−), interstitial Se (3−), C on H (5−), C on N (3−), C on N (2−), C on Se (4−), H on N (4−), H on Se (3−), H on Se (2−), N on C (3−), N on C (2−), N on Se (3−), N on Se (2−) and Se on H (3−) are left out, since each doesn't hold that charge here, and gives electrons to the conduction band or to distant atoms. Whether a defect holds a charge was tested only in PBEsol or r²SCAN, so a state that is left out might be held with the Fermi level between r²SCAN's band edge and HSE06's. A hole or an electron in a wide orbital that is made of a band's own states is taken to move with that band's edge from r²SCAN to HSE06. The formation energies above include that change, which is 0.91 eV for H on Se (+) and 0.85 eV for C on Se (2−)."]}, "run_times": {"this_property": ["Our DFT code, r²SCAN single point, 2 runs (66 atoms): 17 s (18 k-points) and 37 s (64 k-points) on 16 vCPUs (Intel Xeon).", "Our DFT code, r²SCAN single point with band energies, 3 runs (66 atoms): from 22 s (18 k-points, bands at 31 k-points) to 30 s (36 k-points, bands at 4 k-points) on 16 vCPUs, summing to 77 s.", "Our DFT code, HSE06 single point with band energies (66 atoms, 18 k-points, bands at 5 k-points): 11 min on 32 vCPUs (Intel Xeon).", "Our DFT code, r²SCAN DFPT Γ-point phonons, permittivity and Born charges with their ground state (66 atoms, 18 k-points, further k-points of its own for the field's response): 5.4 min on 16 vCPUs (Intel Xeon).", "pydefect, finite-size charge corrections, 415 runs: 2 to 4 s each on 4 vCPUs, summing to 15 min.", "Our DFT code, r²SCAN DFPT permittivity and Born charges with their ground state (66 atoms, 18 k-points, further k-points of its own for the field's response): 94 s on 16 vCPUs (Intel Xeon).", "Our DFT code, RPA@r²SCAN dielectric matrix at one q-point with its ground state (66 atoms, 1 k-point, 2,706 empty bands, 100 eV screening cutoff): 58 s on 16 vCPUs (AMD EPYC).", "Our DFT code, DD-RSH-CAM single point (66 atoms, 18 k-points): 11 min on 32 vCPUs (Intel Xeon).", "Our DFT code, DD-RSH-CAM's screened stand-in single point with band energies (66 atoms, 18 k-points, bands at 5 k-points): 9.5 min on 32 vCPUs (Intel Xeon).", "Its runs, timed or not, include those on the perfect crystal, and any on an element, but not those behind its hull of competing phases."]}}